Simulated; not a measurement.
{"subject": "Diffusion of Cl along the coincidence interface of Ir(111) with β-Si3N4(0001)", "series": ["Solutes and the host's own atoms diffusing along the coincidence interface of Ir(111) with β-Si3N4(0001), in which the moving element changes", "Diffusion of Cl along interfaces of Ir (fcc), in which the liner or cap changes"], "method": "Plane-wave PAW r²SCAN, at a cutoff of 570 eV, with no spin–orbit coupling, zero-point energy, tunnelling or entropy. The periodic cell has 293 sites and one defect, 13.6 Å from its images. Its size is fixed, as are the atoms at its second interface, 10.9 Å away through the Ir and 12.0 Å on the other side. The perfect crystal's cell has 108 sites, and meshes that are about as dense. A learned potential proposed the defect's forms and the hops between them, some of several atoms at once, from 4.4 Å into the Ir, where heights are negative, to 1.0 Å beyond the interface. The guest wasn't tried on the sites of the Si3N4 or inside that, where it may lie lower. An optimiser of ours then relaxed on r²SCAN's forces the forms that might be lowest, and the forms and saddles of the lowest routes, aiming at 0.03 eV/Å, on 2 k-points and with a Gaussian smearing of 0.25 eV. Those runs had no spin. It passed by those of the host's hops that the potential, corrected by the case's DFT results, put about 0.3 eV or more under their route's top. For some lesser hop it found only a path that stays under the route's top, and no saddle. Hops in which atoms pass from site to site in a ring round the cell were left out. Each relaxed hop was traced from end to end, in steps that move no atom by more than about 1 Å, so a short one may have no points but its ends and its top. No frequencies were calculated. Each energy is a single point on 16 k-points, with a search for lower electronic states, extrapolated from a smearing of 0.15 eV. There the program solves a few k-points and interpolates to the rest, and the search's trials take a coarser mesh. The other methods are such single points on r²SCAN's deciding structures, on 16 k-points, scaled to their own volume of Ir: PBEsol (480 eV, lengths × 0.9959) and RPBE (480 eV, lengths × 1.011). Lengths, charges and moments are r²SCAN's. A route is a chain of hops that carries Cl on without end, at least partly along the named direction, and its migration barrier is its highest point over that defect's lowest form. A guest and its vacancy or extra atom travel together, within about half the cell's width, so routes on which they part are left out. Each activation energy counts from the lowest state in its own cell, so where the interface binds the mover it can have a higher one than the crystal and still carry more. An activation energy adds the cost of forming that defect from the lowest state of Cl in the same cell, with the host's atoms taken from or given to the perfect crystal.", "known_errors": "In random cases without a gap, a second search, twice as hard and on another potential, changed the easiest direction's value by 0.03 eV on average (2% of the mean value), and by over 0.1 eV in 4 of 32, and the other direction's by 0.02 eV on average (1% of the mean value), and by over 0.1 eV in 3 of 32. In tests, mostly of metals' grain boundaries, a new search in a cell of about twice the area changed the easiest direction's value by 0.15 eV on average (8% of the mean value), and by over 0.1 eV in 7 of 12, and the other direction's by 0.13 eV on average (6% of the mean value), and by over 0.1 eV in 3 of 11. One ordered boundary or interface at 0 K isn't a real one, which is more disordered and has many routes.", "lab_check": "This sort missed its lab check, of activation energies along wires' interfaces. Differences between liners or caps were off by 0.39 eV, or 128% of their measured size. Real liners and caps are often amorphous, and ours are crystals.", "clean_interface": {"method": "r²SCAN", "surface_cells_of_wire_and_partner": [25, 3], "angle_between_their_shortest_lattice_vectors_deg": 30.0, "wire_strain_percent": 0, "partner_principal_strains_percent": [3.2, 3.2], "wire_thickness_A": 10.9, "partner_thickness_A": 12.0, "wire_atoms_in_a_full_layer": 25, "wire_atoms_added_at_the_interface": 0, "wires_outer_layers": [{"atoms": 25, "spacing_from_the_partners_first_layer_A": 2.03}], "pairs_across_the_interface": {"Ir-N": {"shortest_A": 2.04, "within_2.54_A": {"pairs_per_nm2": 9.4, "mean_A": 2.15}}, "Ir-Si": {"shortest_A": 2.26, "within_3.02_A": {"pairs_per_nm2": 13.7, "mean_A": 2.55}}}, "work_of_parting_one_layer_within_the_wire_J_m2": 4.24, "found_by": "learned potentials' searches over translations and the number of the wire's atoms, with the lowest forms relaxed in r²SCAN. The orientation and termination were chosen, and the interface was kept sharp."}, "in_the_perfect_crystal": [{"defect": "Cl on a site", "searched": {"PET-MAD": {"starts": 5, "forms": 1}, "r²SCAN": {"forms": 1}}, "forms": [{"form": "A", "Cl": {"neighbours_A": {"Ir": [2.34, 2.34, 2.34]}, "next_atom_beyond_those_A": 2.84, "Voronoi_volume_A3": 14.7, "from_the_nearest_Ir_site_A": 0.6, "Bader_charge_e": -0.31}, "over_the_lowest_form_eV": {"r²SCAN": 0.0}}], "lowest_form_over_the_lowest_state_of_Cl_here_eV": {"r²SCAN": 0.2, "PBEsol": 0.0, "RPBE": 0.1}}, {"defect": "Cl in place of Ir, with one Ir vacancy", "searched": {"PET-MAD": {"starts": 26, "forms": 10, "paths": 221}, "r²SCAN": {"forms": 2, "paths": 1, "further_tops_looked_at": 5}}, "forms": [{"form": "A", "Cl": {"neighbours_A": {"Ir": [2.4, 2.4, 2.4, 2.4]}, "next_atom_beyond_those_A": 3.08, "Voronoi_volume_A3": 17.7, "from_the_nearest_Ir_site_A": 1.36, "Bader_charge_e": -0.37}, "emptiest_Ir_site_before_it_was_emptied": {"neighbours_A": {"Ir": [2.72, 2.72, 2.72, 2.72, 2.72, 2.72, 2.72, 2.72, 2.72, 2.72, 2.72, 2.72]}, "next_atom_beyond_those_A": 3.84, "Voronoi_volume_A3": 14.2}, "nearest_atom_to_that_site_now_A": 1.36, "Cl_to_that_A": 1.36, "over_the_lowest_form_eV": {"r²SCAN": 0.0}}, {"form": "B", "Cl": {"neighbours_A": {"Ir": [2.32, 2.35, 2.37]}, "next_atom_beyond_those_A": 2.79, "Voronoi_volume_A3": 14.8, "from_the_nearest_Ir_site_A": 0.63, "Bader_charge_e": -0.32}, "emptiest_Ir_site_before_it_was_emptied": {"neighbours_A": {"Ir": [2.72, 2.72, 2.72, 2.72, 2.72, 2.72, 2.72, 2.72, 2.72, 2.72, 2.72, 2.72]}, "next_atom_beyond_those_A": 3.84, "Voronoi_volume_A3": 14.2}, "nearest_atom_to_that_site_now_A": 2.52, "Cl_to_that_A": 4.37, "over_the_lowest_form_eV": {"r²SCAN": 1.72}}], "lowest_form_over_the_lowest_state_of_Cl_here_eV": {"r²SCAN": 0.0, "PBEsol": 0.2, "RPBE": 0.0}, "main_hops": [{"hop": 1, "between_forms": ["A", "B"], "atoms_that_move_A": [["Ir", 2.63], ["Cl", 1.42]], "Cl_at_the_top": {"neighbours_A": {"Ir": [2.35, 2.39, 2.46, 2.46, 2.53]}, "next_atom_beyond_those_A": 3.03, "Voronoi_volume_A3": 16.0, "Bader_charge_e": -0.35}, "top_over_its_two_ends_eV": {"r²SCAN": [3.19, 1.47]}, "top_over_the_lowest_form_eV": {"r²SCAN": 3.19}}], "lowest_route_in_any_direction": {"hops_in_a_repeat": 6, "repeat_A": 2.72, "highest_hop": 1, "migration_barrier_eV": {"r²SCAN": 3.19, "PBEsol": 3.26, "RPBE": 2.98}}}, {"defect": "Cl as an interstitial, or on a site beside an interstitial Ir atom", "not_calculated": "The learned potential put this defect's forms, and any routes that it found, over 1 eV above another's."}], "at_the_interface": [{"defect": "Cl on a site", "searched": {"PET-MAD": {"starts": 66, "forms": 50}, "r²SCAN": {"forms": 2}}, "forms": [{"form": "A", "Cl": {"height_A": 0.37, "neighbours_A": {"Ir": [2.32, 2.32]}, "next_atom_beyond_those_A": 2.7, "Voronoi_volume_A3": 18.2, "from_the_nearest_Ir_site_A": 1.88, "Bader_charge_e": -0.38}, "over_the_lowest_form_eV": {"r²SCAN": 0.0}}], "lowest_form_over_the_lowest_state_of_Cl_here_eV": {"r²SCAN": 0.38, "PBEsol": 0.67, "RPBE": 0.28}}, {"defect": "Cl in place of Ir, with one Ir vacancy", "searched": {"PET-MAD": {"starts": 422, "paths": 497}, "r²SCAN": {"paths": 19, "further_tops_looked_at": 12}}, "lowest_form_over_the_lowest_state_of_Cl_here_eV": {"r²SCAN": 0.75, "PBEsol": 1.3, "RPBE": 0.54}, "main_hops": [{"hop": 1, "between_forms": ["B", "D"], "atoms_that_move_A": [["Ir", 2.7], ["Cl", 1.76]], "Cl_at_the_top": {"height_A": 0.27, "neighbours_A": {"Ir": [2.22, 2.38], "Si": [2.57], "N": [2.69, 2.7, 2.83]}, "next_atom_beyond_those_A": 2.88, "Voronoi_volume_A3": 17.5, "Bader_charge_e": -0.45}, "top_over_its_two_ends_eV": {"r²SCAN": [2.54, 2.0]}, "top_over_the_lowest_form_eV": {"r²SCAN": 3.53}}, {"hop": 2, "between_forms": ["C", "E"], "atoms_that_move_A": [["Ir", 2.69]], "Ir_at_the_top": {"height_A": -1.03, "neighbours_A": {"N": [2.27, 2.61], "Si": [2.35, 2.54], "Ir": [2.4, 2.72]}, "next_atom_beyond_those_A": 2.95, "Voronoi_volume_A3": 18.1, "Bader_charge_e": -0.19}, "top_over_its_two_ends_eV": {"r²SCAN": [2.22, 2.0]}, "top_over_the_lowest_form_eV": {"r²SCAN": 3.71}}, {"hop": 3, "between_forms": ["one that isn't listed", "one that isn't listed"], "atoms_that_move_A": [["Ir", 2.87], ["Si", 1.11], ["Ir", 0.88]], "Ir_at_the_top": {"height_A": -0.79, "neighbours_A": {"N": [2.06, 2.2], "Ir": [2.4, 2.57], "Cl": [2.45], "Si": [2.48]}, "next_atom_beyond_those_A": 3.12, "Voronoi_volume_A3": 15.4, "Bader_charge_e": 0.47}, "top_over_the_lowest_form_eV": {"r²SCAN": 3.72}}], "lowest_route_along_[-101]": {"hops_in_a_repeat": 40, "repeat_A": {"[-101]": 6.8, "[1-21]": 11.77}, "highest_hop": 3, "migration_barrier_eV": {"r²SCAN": 3.72, "PBEsol": 3.7, "RPBE": 3.46}}, "lowest_route_along_[1-21]": {"hops_in_a_repeat": 40, "repeat_A": {"[-101]": 6.8, "[1-21]": 11.77}, "highest_hop": 3, "migration_barrier_eV": {"r²SCAN": 3.72, "PBEsol": 3.7, "RPBE": 3.46}}}, {"defect": "Cl as an interstitial, or on a site beside an interstitial Ir atom", "searched": {"PET-MAD": {"starts": 312, "paths": 798}, "r²SCAN": {"paths": 12, "further_tops_looked_at": 22}}, "lowest_form_over_the_lowest_state_of_Cl_here_eV": {"r²SCAN": 0.0, "PBEsol": 0.0, "RPBE": 0.0}, "main_hops": [{"hop": 1, "between_forms": ["C", "B"], "atoms_that_move_A": [["Cl", 3.77]], "Cl_at_the_top": {"height_A": 0.59, "neighbours_A": {"Si": [2.12, 2.2], "Ir": [2.13], "N": [2.33]}, "next_atom_beyond_those_A": 2.63, "Voronoi_volume_A3": 14.6, "Bader_charge_e": -0.77}, "top_over_its_two_ends_eV": {"r²SCAN": [1.4, 3.55]}, "top_over_the_lowest_form_eV": {"r²SCAN": 4.95}}], "lowest_route_along_[-101]": {"hops_in_a_repeat": 11, "repeat_A": {"[-101]": 6.8, "[1-21]": 11.77}, "highest_hop": 1}, "lowest_route_along_[1-21]": {"hops_in_a_repeat": 11, "repeat_A": {"[-101]": 6.8, "[1-21]": 11.77}, "highest_hop": 1}}], "result": {"in the perfect crystal": {"carried_in_r²SCAN_by": "Cl in place of Ir, with one Ir vacancy", "activation_energy_eV": {"r²SCAN": 3.19, "PBEsol": 3.47, "RPBE": 2.98}}, "along [-101]": {"carried_in_r²SCAN_by": "Cl in place of Ir, with one Ir vacancy", "activation_energy_eV": {"r²SCAN": 4.47, "PBEsol": 5.0, "RPBE": 4.0}}, "along [1-21]": {"carried_in_r²SCAN_by": "Cl in place of Ir, with one Ir vacancy", "activation_energy_eV": {"r²SCAN": 4.47, "PBEsol": 5.0, "RPBE": 4.0}}, "segregation_energy_eV_negative_if_bound": {"r²SCAN": -4.04, "PBEsol": -4.25, "RPBE": -3.69}, "with_the_segregation_energy_counted": {"about": "That difference plus the segregation energy is the change in the activation energy of the flux of Cl, while it's dilute and in equilibrium with the perfect crystal. A strongly bound one soon fills its sites, and then gains less."}, "log10_rates": {"about": "The common logarithm of (kT/h) exp(−E/kT), per second, with that activation energy as E. The prefactor is assumed, and entropies and correlation are left out, so it may be off by a few powers of ten.", "at_100_C": {"perfect crystal": {"r²SCAN": -30.2, "PBEsol": -34.0, "RPBE": -27.4, "spread": 6.6}}, "at_400_C": {"perfect crystal": {"r²SCAN": -10.7, "PBEsol": -12.8, "RPBE": -9.2, "spread": 3.6}}}}, "structures": {"of": "Cl in place of Ir, with one Ir vacancy, at the interface, relaxed in r²SCAN", "cell_A": [[13.5935, 0.0, 0.0], [-6.7967, 11.7723, 0.0], [-0.6622, -0.2067, 22.9038]], "interface_at_z_A": 11.45, "symbols": "Si Si Si N N N N Si Si Si N N N N Si Si Si N N N N Si Si Si N N N N Si Si Si N N N N Si Si Si N N N N Ir Ir Ir Ir Ir Ir Ir Ir Ir Ir Ir Ir Ir Ir Ir Ir Ir Ir Ir Ir Ir Ir Ir Ir Ir Si Si Si N N N N Si Si Si N N N N Si Si Si N N N N Si Si Si N N N N Si Si Si N N N N Si Si Si N N N N Si Si Si N N N N Si Si Si N N N N Si Si Si N N N N Si Si Si N N N N Si Si Si N N N N Si Si Si N N N N Si Si Si N N N N Si Si Si N N N N Si Si Si N N N N Si Si Si N N N N Si Si Si N N N N Si Si Si N N N N Ir Ir Ir Ir Ir Ir Ir Ir Ir Ir Ir Ir Ir Ir Ir Ir Ir Ir Ir Ir Ir Ir Ir Ir Ir Ir Ir Ir Ir Ir Ir Ir Ir Ir Ir Ir Ir Ir Ir Ir Ir Ir Ir Ir Ir Ir Ir Ir Ir Ir Ir Ir Ir Ir Ir Ir Ir Ir Ir Ir Ir Ir Ir Ir Ir Ir Ir Ir Ir Ir Ir Ir Ir Ir Ir Ir Ir Ir Ir Ir Ir Ir Ir Ir Ir Ir Ir Ir Ir Ir Ir Ir Ir Ir Ir Ir Ir Ir Cl", "lowest_form_A": [[5.61, 6.45, 21.14], [5.18, 9.52, 21.12], [2.74, 7.61, 21.11], [4.51, 7.86, 21.19], [11.26, 1.14, 21.0], [6.98, 1.46, 20.96], [1.95, 9.21, 21.02], [-1.27, 10.36, 20.98], [5.24, 1.58, 21.0], [2.8, -0.15, 21.0], [4.52, 0.0, 20.96], [4.64, 4.96, 21.06], [0.15, 5.29, 21.01], [2.03, 1.41, 20.97], [-1.24, 2.53, 21.11], [-1.59, 5.54, 21.11], [9.57, 3.73, 21.11], [-2.28, 3.93, 21.22], [-2.25, 8.92, 20.96], [6.96, 9.41, 21.05], [8.92, 5.37, 21.01], [7.89, 1.44, 22.43], [1.34, 10.04, 22.41], [10.64, 0.28, 22.38], [8.87, -0.08, 22.37], [2.16, 6.59, 22.36], [6.79, 6.45, 22.38], [4.59, 10.53, 22.36], [1.22, 5.18, 22.38], [1.6, 2.21, 22.44], [4.23, 4.0, 22.45], [2.43, 3.82, 22.38], [-4.42, 10.78, 22.41], [-0.33, 10.41, 22.4], [4.72, 2.36, 22.41], [-5.6, 9.54, 22.44], [8.48, 6.34, 22.39], [-2.73, 8.15, 22.43], [-4.55, 8.06, 22.38], [9.01, 2.8, 22.5], [-0.15, 2.51, 22.5], [-2.12, 6.49, 22.5], [-5.7, 11.15, 1.58], [-0.18, 1.79, 1.44], [-1.62, 4.13, 1.64], [-2.97, 6.34, 1.38], [-4.31, 8.73, 1.58], [-3.0, 11.2, 1.44], [2.47, 1.74, 1.69], [0.95, 4.2, 1.37], [-0.32, 6.56, 1.46], [-1.6, 8.89, 1.68], [-0.25, 11.19, 1.43], [5.17, 1.8, 1.44], [3.69, 4.16, 1.59], [2.48, 6.6, 1.52], [1.13, 8.88, 1.57], [2.54, 11.29, 1.57], [7.84, 1.79, 1.68], [6.49, 4.16, 1.58], [5.15, 6.51, 1.66], [3.84, 8.86, 1.64], [5.26, 11.12, 1.53], [10.74, 1.87, 1.39], [9.22, 4.05, 1.47], [7.77, 6.46, 1.53], [6.52, 8.82, 1.66], [5.82, 6.25, 12.45], [5.27, 9.47, 12.43], [3.27, 6.83, 12.49], [4.8, 7.76, 12.46], [11.58, 1.06, 12.5], [6.85, 1.34, 12.51], [2.2, 9.65, 11.99], [-1.21, 10.06, 12.43], [5.18, 1.42, 12.62], [-4.09, 11.44, 12.36], [4.52, -0.2, 12.35], [4.32, 5.3, 12.61], [0.18, 5.38, 12.51], [1.95, 1.21, 12.44], [-1.15, 2.53, 12.48], [-1.54, 5.48, 12.49], [9.41, 3.73, 12.45], [-2.37, 3.83, 12.51], [-2.22, 8.68, 12.44], [7.04, 9.26, 12.34], [9.01, 5.38, 12.52], [7.99, 1.39, 13.79], [1.63, 10.17, 13.68], [10.9, 0.17, 13.78], [9.11, 0.01, 13.71], [2.29, 6.68, 13.9], [6.67, 6.27, 13.94], [4.78, 10.31, 13.87], [1.2, 5.28, 13.86], [1.54, 2.22, 13.78], [3.97, 4.09, 13.85], [2.25, 3.85, 13.74], [-4.51, 10.64, 13.86], [-0.15, 10.19, 13.78], [4.69, 2.46, 13.9], [-5.54, 9.25, 13.8], [8.42, 6.21, 13.88], [-2.78, 7.92, 13.85], [-4.53, 7.82, 13.82], [8.98, 2.84, 13.88], [-0.17, 2.52, 13.92], [-2.07, 6.33, 13.92], [5.6, 6.35, 15.31], [5.28, 9.43, 15.29], [2.78, 7.63, 15.26], [4.56, 7.79, 15.25], [11.36, 1.0, 15.26], [7.03, 1.4, 15.28], [2.08, 9.27, 15.16], [-1.19, 10.26, 15.24], [5.27, 1.59, 15.32], [-4.02, 11.54, 15.26], [4.57, -0.04, 15.2], [4.55, 4.91, 15.3], [0.22, 5.33, 15.32], [2.04, 1.39, 15.27], [-1.21, 2.45, 15.31], [-1.54, 5.49, 15.34], [9.56, 3.7, 15.31], [-2.26, 3.86, 15.29], [-2.23, 8.83, 15.26], [7.04, 9.26, 15.26], [8.87, 5.32, 15.33], [8.03, 1.4, 16.71], [1.57, 10.12, 16.65], [10.84, 0.15, 16.7], [9.08, -0.03, 16.68], [2.25, 6.81, 16.72], [6.58, 6.36, 16.76], [4.78, 10.3, 16.72], [1.23, 5.35, 16.73], [1.55, 2.28, 16.7], [4.03, 4.08, 16.74], [2.27, 3.9, 16.71], [-4.53, 10.7, 16.71], [-0.2, 10.27, 16.67], [4.77, 2.47, 16.74], [-5.57, 9.26, 16.71], [8.35, 6.2, 16.74], [-2.76, 8.0, 16.71], [-4.53, 7.82, 16.73], [9.06, 2.85, 16.75], [-0.22, 2.44, 16.75], [-2.03, 6.38, 16.76], [5.58, 6.41, 18.2], [5.25, 9.46, 18.18], [2.77, 7.65, 18.17], [4.53, 7.84, 18.19], [11.34, 1.02, 18.14], [7.03, 1.43, 18.14], [2.03, 9.27, 18.12], [-1.21, 10.31, 18.12], [5.26, 1.6, 18.16], [-4.03, 11.57, 18.14], [4.54, -0.02, 18.11], [4.54, 4.96, 18.18], [0.23, 5.37, 18.17], [2.03, 1.42, 18.14], [-1.22, 2.47, 18.18], [-1.54, 5.53, 18.2], [9.56, 3.72, 18.19], [-2.26, 3.91, 18.21], [-2.25, 8.87, 18.14], [7.02, 9.29, 18.16], [8.82, 5.34, 18.18], [8.02, 1.44, 19.58], [1.53, 10.13, 19.57], [10.83, 0.18, 19.58], [9.06, -0.01, 19.61], [2.26, 6.8, 19.61], [6.57, 6.42, 19.63], [4.74, 10.33, 19.61], [1.21, 5.37, 19.6], [1.53, 2.31, 19.58], [4.04, 4.11, 19.62], [2.26, 3.93, 19.64], [-4.54, 10.73, 19.58], [-0.23, 10.32, 19.56], [4.76, 2.49, 19.58], [-5.6, 9.3, 19.61], [8.33, 6.22, 19.6], [-2.78, 8.02, 19.58], [-4.55, 7.85, 19.63], [9.05, 2.88, 19.64], [-0.24, 2.47, 19.64], [-2.04, 6.4, 19.63], [-4.34, 10.41, 3.74], [1.06, 1.01, 3.79], [-0.28, 3.36, 3.8], [-1.63, 5.72, 3.78], [-2.98, 8.06, 3.82], [-1.63, 10.48, 3.75], [3.85, 0.98, 3.74], [2.42, 3.36, 3.82], [1.06, 5.71, 3.64], [-0.26, 8.07, 3.78], [1.1, 10.46, 3.74], [6.49, 0.98, 3.74], [5.14, 3.35, 3.75], [3.76, 5.73, 3.78], [2.42, 8.09, 3.77], [3.83, 10.46, 3.77], [9.26, 1.04, 3.82], [7.88, 3.37, 3.8], [6.52, 5.7, 3.78], [5.16, 8.07, 3.82], [6.54, 10.43, 3.8], [11.96, 1.03, 3.64], [10.6, 3.38, 3.8], [9.26, 5.7, 3.66], [7.9, 8.04, 3.76], [-3.01, 9.65, 5.97], [2.41, 0.25, 5.97], [1.05, 2.59, 6.0], [-0.28, 4.95, 5.96], [-1.63, 7.3, 5.99], [-0.29, 9.66, 5.99], [5.14, 0.23, 6.0], [3.79, 2.58, 5.98], [2.42, 4.96, 5.95], [1.09, 7.31, 5.99], [2.43, 9.66, 5.98], [7.88, 0.24, 5.97], [6.53, 2.59, 5.98], [5.13, 4.92, 5.97], [3.78, 7.3, 6.01], [5.16, 9.65, 6.02], [10.61, 0.22, 6.0], [9.25, 2.61, 6.0], [7.87, 4.96, 5.99], [6.51, 7.28, 6.01], [-5.72, 9.65, 5.98], [-0.3, 0.23, 6.0], [-1.65, 2.57, 5.98], [-3.01, 4.96, 5.98], [-4.38, 7.28, 5.95], [-1.65, 8.94, 8.24], [-3.05, 11.26, 8.13], [2.44, 1.8, 8.22], [1.06, 4.19, 8.16], [-0.28, 6.53, 8.15], [1.06, 8.87, 8.18], [-0.26, 11.28, 8.22], [5.16, 1.81, 8.14], [3.78, 4.15, 8.16], [2.39, 6.52, 8.32], [3.77, 8.86, 8.2], [2.44, 11.22, 8.17], [7.88, 1.84, 8.21], [6.5, 4.15, 8.21], [5.13, 6.47, 8.19], [6.5, 8.87, 8.21], [5.14, 11.19, 8.32], [10.63, 1.82, 8.21], [9.25, 4.19, 8.21], [7.9, 6.55, 8.24], [-4.36, 8.85, 8.21], [-5.74, 11.26, 8.22], [-0.29, 1.78, 8.26], [-1.62, 4.18, 8.15], [-3.06, 6.57, 8.2], [-0.31, 8.08, 10.35], [-1.69, 10.71, 10.32], [2.35, 3.42, 10.31], [0.94, 5.68, 10.54], [2.3, 8.03, 10.68], [1.09, 10.41, 10.44], [6.77, 1.02, 10.44], [3.78, 5.64, 10.4], [5.06, 8.0, 10.33], [3.75, 10.35, 10.67], [9.31, 1.02, 10.33], [7.98, 3.41, 10.36], [6.53, 5.74, 10.33], [7.83, 8.14, 10.5], [6.54, 10.45, 10.5], [11.89, 0.95, 10.46], [10.69, 3.45, 10.41], [9.2, 5.82, 10.51], [-2.96, 8.23, 10.51], [-4.4, 10.45, 10.29], [1.18, 1.05, 10.49], [-0.25, 3.28, 10.4], [-1.7, 5.85, 10.25], [4.55, 2.56, 10.96]], "top_of_the_easiest_route_A": [[5.61, 6.45, 21.14], [5.18, 9.52, 21.12], [2.74, 7.61, 21.11], [4.51, 7.86, 21.19], [11.26, 1.14, 21.0], [6.98, 1.46, 20.96], [1.95, 9.21, 21.02], [-1.27, 10.36, 20.98], [5.24, 1.58, 21.0], [2.8, -0.15, 21.0], [4.52, 0.0, 20.96], [4.64, 4.96, 21.06], [0.15, 5.29, 21.01], [2.03, 1.41, 20.97], [-1.24, 2.53, 21.11], [-1.59, 5.54, 21.11], [9.57, 3.73, 21.11], [-2.28, 3.93, 21.22], [-2.25, 8.92, 20.96], [6.96, 9.41, 21.05], [8.92, 5.37, 21.01], [7.89, 1.44, 22.43], [1.34, 10.04, 22.41], [10.64, 0.28, 22.38], [8.87, -0.08, 22.37], [2.16, 6.59, 22.36], [6.79, 6.45, 22.38], [4.59, 10.53, 22.36], [1.22, 5.18, 22.38], [1.6, 2.21, 22.44], [4.23, 4.0, 22.45], [2.43, 3.82, 22.38], [-4.42, 10.78, 22.41], [-0.33, 10.41, 22.4], [4.72, 2.36, 22.41], [-5.6, 9.54, 22.44], [8.48, 6.34, 22.39], [-2.73, 8.15, 22.43], [-4.55, 8.06, 22.38], [9.01, 2.8, 22.5], [-0.15, 2.51, 22.5], [-2.12, 6.49, 22.5], [-5.7, 11.15, 1.58], [-0.18, 1.79, 1.44], [-1.62, 4.13, 1.64], [-2.97, 6.34, 1.38], [-4.31, 8.73, 1.58], [-3.0, 11.2, 1.44], [2.47, 1.74, 1.69], [0.95, 4.2, 1.37], [-0.32, 6.56, 1.46], [-1.6, 8.89, 1.68], [-0.25, 11.19, 1.43], [5.17, 1.8, 1.44], [3.69, 4.16, 1.59], [2.48, 6.6, 1.52], [1.13, 8.88, 1.57], [2.54, 11.29, 1.57], [7.84, 1.79, 1.68], [6.49, 4.16, 1.58], [5.15, 6.51, 1.66], [3.84, 8.86, 1.64], [5.26, 11.12, 1.53], [10.74, 1.87, 1.39], [9.22, 4.05, 1.47], [7.77, 6.46, 1.53], [6.52, 8.82, 1.66], [5.77, 6.28, 12.47], [5.2, 9.49, 12.5], [3.21, 6.87, 12.51], [4.76, 7.79, 12.48], [11.61, 1.03, 12.51], [6.76, 1.26, 12.52], [2.23, 9.64, 11.98], [-0.92, 9.48, 12.18], [5.18, 1.87, 12.26], [-4.02, 11.58, 12.72], [4.16, 0.37, 11.77], [4.25, 5.38, 12.64], [0.16, 5.33, 12.51], [1.89, 1.21, 12.65], [-1.11, 2.5, 12.49], [-1.56, 5.45, 12.49], [9.42, 3.71, 12.43], [-2.35, 3.8, 12.48], [-2.43, 8.71, 12.42], [6.94, 9.3, 12.44], [9.03, 5.37, 12.53], [7.94, 1.38, 13.75], [1.63, 10.15, 13.65], [10.86, 0.19, 13.79], [9.07, 0.01, 13.69], [2.23, 6.72, 13.91], [6.63, 6.27, 13.94], [4.71, 10.32, 13.92], [1.16, 5.3, 13.88], [1.52, 2.28, 13.9], [3.93, 4.14, 13.86], [2.22, 3.89, 13.8], [-4.49, 10.58, 13.99], [-0.16, 10.03, 13.68], [4.7, 2.57, 13.81], [-5.61, 9.23, 13.84], [8.37, 6.18, 13.87], [-2.87, 7.92, 13.84], [-4.61, 7.8, 13.84], [8.96, 2.83, 13.86], [-0.2, 2.55, 13.97], [-2.1, 6.34, 13.9], [5.56, 6.36, 15.33], [5.23, 9.44, 15.33], [2.75, 7.65, 15.28], [4.52, 7.81, 15.26], [11.32, 1.02, 15.28], [7.0, 1.41, 15.25], [2.07, 9.28, 15.16], [-1.21, 10.23, 15.13], [5.24, 1.62, 15.2], [-4.02, 11.56, 15.36], [4.54, -0.04, 15.08], [4.5, 4.95, 15.32], [0.19, 5.35, 15.33], [2.02, 1.4, 15.35], [-1.25, 2.47, 15.34], [-1.58, 5.5, 15.33], [9.52, 3.69, 15.29], [-2.31, 3.88, 15.3], [-2.28, 8.82, 15.24], [6.99, 9.28, 15.3], [8.83, 5.32, 15.32], [8.0, 1.41, 16.68], [1.54, 10.13, 16.63], [10.81, 0.17, 16.71], [9.04, -0.02, 16.67], [2.22, 6.82, 16.73], [6.56, 6.38, 16.76], [4.74, 10.32, 16.75], [1.2, 5.36, 16.74], [1.52, 2.29, 16.75], [4.01, 4.09, 16.74], [2.24, 3.91, 16.74], [-4.55, 10.7, 16.76], [-0.24, 10.28, 16.6], [4.76, 2.47, 16.68], [-5.6, 9.26, 16.74], [8.33, 6.2, 16.74], [-2.78, 8.01, 16.7], [-4.55, 7.82, 16.73], [9.03, 2.86, 16.74], [-0.25, 2.46, 16.77], [-2.06, 6.39, 16.76], [5.56, 6.41, 18.2], [5.23, 9.46, 18.2], [2.75, 7.66, 18.17], [4.51, 7.84, 18.2], [11.32, 1.03, 18.15], [7.01, 1.44, 18.13], [2.0, 9.28, 18.11], [-1.23, 10.32, 18.08], [5.24, 1.61, 18.12], [-4.04, 11.58, 18.17], [4.52, -0.01, 18.08], [4.53, 4.95, 18.18], [0.2, 5.38, 18.18], [2.01, 1.43, 18.18], [-1.25, 2.48, 18.2], [-1.56, 5.53, 18.2], [9.54, 3.72, 18.19], [-2.29, 3.91, 18.22], [-2.26, 8.87, 18.13], [7.0, 9.3, 18.18], [8.8, 5.34, 18.18], [8.01, 1.44, 19.57], [1.52, 10.13, 19.56], [10.81, 0.19, 19.59], [9.05, -0.01, 19.61], [2.25, 6.8, 19.61], [6.56, 6.42, 19.63], [4.72, 10.34, 19.62], [1.2, 5.37, 19.6], [1.52, 2.32, 19.59], [4.04, 4.11, 19.62], [2.26, 3.94, 19.65], [-4.55, 10.72, 19.6], [-0.24, 10.32, 19.54], [4.75, 2.48, 19.57], [-5.6, 9.3, 19.62], [8.32, 6.22, 19.6], [-2.78, 8.03, 19.57], [-4.55, 7.85, 19.63], [9.04, 2.89, 19.64], [-0.25, 2.48, 19.64], [-2.05, 6.41, 19.64], [-4.33, 10.41, 3.75], [1.08, 1.0, 3.79], [-0.26, 3.36, 3.79], [-1.61, 5.73, 3.79], [-2.96, 8.07, 3.83], [-1.62, 10.47, 3.75], [3.86, 0.98, 3.74], [2.43, 3.36, 3.82], [1.07, 5.71, 3.63], [-0.25, 8.07, 3.79], [1.1, 10.45, 3.74], [6.49, 0.97, 3.76], [5.15, 3.35, 3.74], [3.77, 5.72, 3.78], [2.43, 8.09, 3.78], [3.83, 10.46, 3.77], [9.27, 1.03, 3.82], [7.9, 3.36, 3.79], [6.53, 5.69, 3.78], [5.17, 8.07, 3.82], [6.55, 10.42, 3.79], [11.98, 1.03, 3.65], [10.63, 3.37, 3.8], [9.28, 5.7, 3.66], [7.91, 8.05, 3.77], [-2.99, 9.66, 6.0], [2.44, 0.25, 5.99], [1.07, 2.58, 5.99], [-0.25, 4.93, 5.95], [-1.61, 7.31, 6.0], [-0.27, 9.66, 6.0], [5.17, 0.24, 6.01], [3.82, 2.58, 5.96], [2.45, 4.95, 5.95], [1.11, 7.3, 6.0], [2.45, 9.66, 5.98], [7.9, 0.24, 5.97], [6.55, 2.58, 5.97], [5.17, 4.93, 5.95], [3.79, 7.29, 6.01], [5.18, 9.64, 6.02], [10.63, 0.21, 5.99], [9.28, 2.6, 5.99], [7.9, 4.96, 5.97], [6.53, 7.28, 6.01], [-5.69, 9.64, 5.98], [-0.28, 0.21, 5.99], [-1.62, 2.56, 5.98], [-2.98, 4.95, 5.98], [-4.36, 7.28, 5.95], [-1.64, 8.94, 8.26], [-3.02, 11.24, 8.17], [2.47, 1.81, 8.18], [1.07, 4.17, 8.17], [-0.26, 6.51, 8.15], [1.08, 8.87, 8.17], [-0.24, 11.26, 8.24], [5.2, 1.81, 8.19], [3.84, 4.16, 8.14], [2.41, 6.51, 8.33], [3.78, 8.85, 8.19], [2.47, 11.22, 8.17], [7.93, 1.82, 8.19], [6.56, 4.15, 8.14], [5.15, 6.48, 8.16], [6.54, 8.86, 8.23], [5.18, 11.17, 8.33], [10.66, 1.81, 8.22], [9.29, 4.18, 8.21], [7.91, 6.52, 8.23], [-4.35, 8.86, 8.23], [-5.7, 11.24, 8.15], [-0.28, 1.76, 8.22], [-1.59, 4.18, 8.15], [-3.04, 6.57, 8.18], [-0.25, 8.09, 10.38], [-1.64, 10.86, 10.44], [2.48, 3.51, 10.24], [0.91, 5.62, 10.56], [2.32, 7.98, 10.67], [1.13, 10.41, 10.41], [6.79, 1.05, 10.43], [5.22, 3.32, 10.36], [3.84, 5.59, 10.46], [5.07, 7.98, 10.33], [3.78, 10.33, 10.67], [9.33, 1.03, 10.34], [7.99, 3.38, 10.4], [6.54, 5.67, 10.39], [7.78, 7.98, 10.42], [6.47, 10.32, 10.55], [11.9, 0.9, 10.47], [10.78, 3.42, 10.39], [9.23, 5.8, 10.51], [-2.97, 8.14, 10.48], [2.42, 1.15, 10.66], [-0.05, 3.04, 10.43], [-1.7, 5.89, 10.26], [-4.7, 10.51, 10.97]]}, "run_times": ["search for forms and paths on the learned potential PET-MAD, 33 runs (107 to 294 atoms): 3 to 13,515 s each on 8 vCPUs (AMD EPYC, AMD EPYC 9755, Intel Xeon).", "search for forms and paths on the learned potential PET-MAD, 2 runs (292 to 294 atoms): 22,343 to 31,410 s each on 16 vCPUs (Intel Xeon).", "force constants on the learned potential PET-MAD, from which DFT's optimiser starts, 27 runs (292 to 294 atoms): 110 to 790 s each on 8 vCPUs (AMD EPYC, AMD EPYC 9755, Intel Xeon).", "r²SCAN relaxations of forms, paths and saddles in the DFT code, 40 runs (292 to 294 atoms): 15 to 424 s each on one H100.", "r²SCAN single point, with a search for lower electronic states, in the DFT code, 17 runs (107 to 294 atoms): 40 to 122 s each on one H100.", "PBEsol stresses of the perfect crystal, for its lattice, in the DFT code (1 atoms): 5 s on 16 vCPUs (AMD EPYC).", "PBEsol single point, with a search for lower electronic states, in the DFT code, 8 runs (107 to 294 atoms): 21 to 56 s each on one H100.", "RPBE stresses of the perfect crystal, for its lattice, in the DFT code (1 atoms): 5 s on 16 vCPUs (AMD EPYC).", "RPBE single point, with a search for lower electronic states, in the DFT code, 8 runs (107 to 294 atoms): 27 to 56 s each on one H100.", "r²SCAN single point, with a search for lower electronic states, in the DFT code, 2 runs (108 to 293 atoms): 49 to 99 s each on one H200.", "PBEsol single point, with a search for lower electronic states, in the DFT code, 2 runs (108 to 293 atoms): 20 to 51 s each on one H200.", "RPBE single point, with a search for lower electronic states, in the DFT code, 2 runs (108 to 293 atoms): 27 to 45 s each on one H200.", "r²SCAN relaxations of forms, paths and saddles in the DFT code, 6 runs (107 to 108 atoms): 305 to 2,623 s each on 8 vCPUs (AMD EPYC, Intel Xeon).", "PBEsol single point, with a search for lower electronic states, in the DFT code (107 atoms): 98 s on 16 vCPUs (AMD EPYC).", "RPBE single point, with a search for lower electronic states, in the DFT code (107 atoms): 195 s on 16 vCPUs (Intel Xeon 6975P-C)."]}